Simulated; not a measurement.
{"formula": "Ca2Ir2Ga", "space_group": "C2/c", "property": "optical response and colour of a metal", "method": {"name": "r²SCAN", "program": "dft", "known_error": "In our tests on 21 metals, its reflectance near 633 nm missed the measured one by 4 percentage points in the median, but by 19 to 28 in copper, TiN and AuAl₂, and in an earlier test by 38 in VN."}, "notes": ["The spectrum is that of independent particles, without local fields or spin–orbit coupling. The free electrons' damping isn't calculated, but taken as 0.1 eV. The transitions between bands are smeared by 0.1 eV, and their lifetimes, which would smooth peaks and dips, are left out.", "A reflectance is a flat surface's at normal incidence, and the colour is that of its mirror reflection in daylight. They and ε are means over polarisations. The film is free-standing and has that mean ε, and the sunlight is AM1.5G. The sphere is far smaller than the wavelength, and a value for a range is a mean over photon energy. The dip is the lowest clear local minimum from 390 to 750 nm, and its place is only rough.", "The lowest plasmon is taken as the first energy at which ε₁ rises through zero with an ε₂ under 2, or under 5 if that zero is sharp. The strongest peak of energy loss can lie far higher. Over 8 eV ε₁ often grazes zero, so the plasmon can be many eV wide, and another zero could have counted. Its energy hasn't been tested against measurement."], "values": {"unscreened_plasma_energy_of_free_electrons_eV": 2.69, "least_unscreened_plasma_energy_over_polarisations_eV": 2.38, "polarisation_of_plasmon_and_onset": "in the direction in which the crystal conducts best", "lowest_plasmon_eV": 11.83, "interband_onset_eV": null, "reflectance_percent": {"450 nm": 44, "550 nm": 44, "633 nm": 45, "650 nm": 45}, "permittivity_at_633_nm": {"ε1": 3.9, "ε2": 15}, "dip_in_reflectance": {"wavelength_nm": 430, "reflectance_percent": 43}, "interband_ε2": {"0.5 eV": 31, "0.75 eV": 27, "1 eV": 22, "1.25 eV": 19, "1.5 eV": 18, "2 eV": 15, "3 eV": 12, "5 eV": 5.7}, "colour_CIELAB": {"L*": 73, "a*": 0, "b*": 0, "C*": 1}, "sunlight_absorbed_by_an_opaque_piece_percent": 52, "daylight_through_a_10_nm_film_percent": 30, "width_of_hyperbolic_range_eV": 0.0, "absorption_of_a_small_sphere_in_water_um2_per_um3": {"400 to 700 nm": 14, "700 to 1350 nm": 6.3}, "mean_interband_ε2_from_800_to_2500_nm": 23}, "structure": {"cell": {"a": 9.893, "b": 5.685, "c": 7.564, "beta": 102.05}, "sites": [["Ca", "8f", 0.1463, 0.1398, 0.143], ["Ir", "8f", 0.1383, 0.3521, 0.51], ["Ga", "4e", 0, 0.5894, 0.25]], "relaxed_in": "r²SCAN", "starting_structure": "a calculated one from the Alexandria database"}, "ground_state": {"method": "r²SCAN", "program": "dft", "energy_above_hull_meV_per_atom": 0, "magnetic_order": "none"}, "notes_on_the_results": {"notes": ["The free electrons' plasma energy is 2.69 eV (3.1 at 20° from a, 2.5 along b and 2.4 at 32° from c). The plasmon is given for light polarised in the direction in which the crystal conducts best. That polarisation's ε₁ first rises through zero at 0.53 eV, but with an ε₂ of 48 that is too damped to count as a plasmon. The lowest zero that is sharp, or has little loss, is the plasmon at 11.83 eV.", "For light polarised in the direction in which the crystal conducts best, the ε₂ of the transitions between bands is already over 1 at 0.3 eV, the lowest energy that is looked at, so no onset is given. A clear window, in which it stays under 1 just above the plasmon, is looked for only where the plasmon lies under 5 eV.", "At 633 nm, by axis, ε is 0.86 + 22i at 30° from c, 4.7 + 15i at 42° from a and 6.3 + 9.3i along b. Depending on the polarisation, the reflectance runs from 35 to 55%, a contrast of 20 points.", "The absorption of a small sphere of it in water has no strong, clear peak between 0.5 and 5 eV, but rises to 87 μm² per μm³ by 5 eV. The sphere's plasmon needs ε₁ near −3.5 and a small ε₂.", "From 2.03 eV to 4.04 eV, ε₁ is negative for one polarisation and positive for another, and that is the widest of several such stretches. But to count as hyperbolic it has to be larger in size than ε₂ in both, and no such range is 0.05 eV wide. Within that stretch it comes nearest at 3.64 eV, where ε is −3.7 + 9.6i at 25° from c and 5.0 + 12i along b."]}, "run_times": {"this_property": ["r²SCAN single point with independent-particle optics (10 atoms, 300 k-points, 150-point k-mesh for the optics, 168 bands, k·p interpolation between the k-points): 52 s on 16 vCPUs (AMD EPYC)."]}}